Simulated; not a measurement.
{"formula": "PbSe", "space_group": "Fm-3m", "property": "relaxed structure and ground state", "method": {"name": "AM05", "program": "VASP 6.6.1", "in_general": "The crystal is relaxed with density functional theory in VASP, a plane-wave PAW code, using AM05, a GGA functional, with spin. DFT starts from a learned potential's guess (PET-MAD or PET-OMat) where that lies near the starting structure, and from the starting structure too where the guess goes far. A few collinear magnetic orders are tried wherever a moment survives, and the relaxation keeps the starting symmetry unless such an order lowers it. All this is at 0 K, for perfectly ordered crystals, without zero-point energy, spin–orbit coupling, a Hubbard U or long-range dispersion forces. VASP gives the energies, forces and stresses, and our own optimiser moves the atoms and the cell, with the stress corrected for the finite cutoff.", "caveats": ["Spin–orbit coupling, which is left out, may narrow or close this gap. In our tests on 186 insulators with lead, pooled over methods from PBE and r²SCAN to hybrids and G₀W₀, it took 0.3 eV off the gap in the median, and up to 1.4."]}, "structure": {"cell": {"a": 6.116}, "sites": [["Pb", "4a", 0, 0, 0], ["Se", "4b", 0.5, 0.5, 0.5]], "relaxed_in": "AM05", "starting_structure": "a measured one from the Crystallography Open Database", "before_relaxation": {"space_group": "Fm-3m", "cell": {"a": 6.121}, "sites": [["Pb", "4a", 0, 0, 0], ["Se", "4b", 0.5, 0.5, 0.5]]}}, "values": {"volume_Å3_per_atom": 28.6, "density_g_per_cm3": 8.31, "formation_energy_eV_per_atom": -0.528, "band_gap_eV": 0.26, "least_direct_gap_eV": 0.26, "magnetic_order": "none"}, "measured": ["Measured at 298 K: a = 6.121 Å (Noda et al., Acta Crystallographica C, 1987; COD 9011360). The relaxed volume is 0.2% smaller."], "notes_on_the_results": {"notes": ["Relaxed PbSe: space group Fm-3m, 2 atoms in the primitive cell, 28.60 Å³ per atom, 8.31 g/cm³", "Neighbours: Pb has 6 Se at 3.06 Å [PbSe₆ octahedron]. Se has 6 Pb at 3.06 Å.", "Formation energy: −0.528 eV per atom, from fcc Pb (space group Fm-3m) and trigonal Se (space group P3_121).", "Magnetism: no moments survive from a start with parallel spins.", "Band gap (AM05): 0.26 eV, direct, at L. Spin–orbit coupling, which is left out, may narrow or close this gap. In our tests on 186 insulators with lead, pooled over methods from PBE and r²SCAN to hybrids and G₀W₀, it took 0.3 eV off the gap in the median, and up to 1.4."]}, "run_times": {"this_calculation": ["VASP, AM05 single point, 2 runs (2 atoms): 14 s (5×5×5 k-mesh, spin-polarised, light settings) and 15 s (7×7×7 k-mesh) on 16 vCPUs (AMD EPYC).", "The learned potential PET-OMat, finite-difference Hessian to precondition DFT's relaxation (2 atoms): 9 s on 4 vCPUs (AMD EPYC).", "VASP, AM05 relaxation (2 atoms, 5×5×5 k-mesh, 3 steps): 21 s on 16 vCPUs (AMD EPYC).", "VASP, AM05 single point with band energies (2 atoms, 7×7×7 k-mesh, bands at 104 k-points): 22 s on 16 vCPUs (AMD EPYC).", "Together these used 20 vCPU-minutes."]}}